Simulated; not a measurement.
{"formula": "CaAu2F8", "space_group": "Pnnm", "property": "refractive index and optical absorption", "method": {"name": "r²SCAN by independent particles, moved to HSE06's gap, without excitons, local fields, phonons or spin–orbit coupling", "program": "dft", "known_error": "In our tests on 54 crystals with direct gaps over 1.2 eV, it missed the refractive index measured below the gap by 3% on average, while Abbe numbers were about a quarter too high, and absorption near the edge was often only half the measured."}, "notes": ["If p, d or f levels of Au form a band edge, spin–orbit coupling mixes them, which can brighten a weak or forbidden transition, though not one that parity forbids, and can shrink the spread between polarisations.", "If this gap lies between the filled and the empty d levels of Au, excitations within that shell can absorb light far below it.", "The onsets share the error of HSE06's gap. In our one test on a compound with trivalent Cu, Ag or Au, the mixed-valent AgO, HSE06's gap was a few tenths of an eV narrower than the measured one, though it often overstates other metals' gaps between d levels.", "Coordinates of k are in the reciprocal axes of the conventional cell.", "The remaining notes are on the crystal's structure and ground state.", "In our tests on compounds of Rh, Ir, Pd, Pt or Au with oxygen or a halogen, the gap in r²SCAN was typically 30 to 50% narrower than HSE06's, which may itself be too wide.", "With spin–orbit coupling a gap in r²SCAN is usually too narrow, so it needn't be nearer the real one than the gap without."], "caution": "Some of these results are doubtful; see the notes after them.", "values": {"refractive_index_at_long_wavelengths": 1.62, "electronic_permittivity": 2.62, "refractive_index_at_589_nm": 1.64, "refractive_index_at_589_nm_by_polarisation": {"along a": 1.47, "along b": 1.73, "along c": 1.7}, "birefringence_at_long_wavelengths": 0.241, "birefringence_at_589_nm": 0.261, "abbe_number": 42, "onset_of_direct_absorption_at_1_per_μm_eV": 4.78, "onset_above_band_gap_eV": 0.04, "onset_of_direct_absorption_at_10_per_μm_eV": 6.46, "direct_absorption_at_589_nm_per_μm": 0, "efficiency_of_an_ideal_solar_cell_0.5_μm_thick_by_direct_absorption_percent": 0.0}, "structure": {"cell": {"a": 5.538, "b": 10.962, "c": 5.667}, "sites": [["Ca", "2a", 0, 0, 0], ["Au", "4g", 0.1868, 0.3073, 0], ["F", "8h", 0.1559, 0.1776, 0.2281], ["F", "8h", 0.2146, 0.432, 0.2394]], "relaxed_in": "r²SCAN", "starting_structure": "a guess, made by putting other elements into another crystal's structure, and relaxing or resizing it with learned potentials"}, "ground_state": {"method": "r²SCAN", "program": "dft", "energy_above_hull_meV_per_atom": 28, "magnetic_order": "none"}, "notes_on_the_results": {"notes": ["Every transition is moved up by 1.70 eV, which makes the least direct gap 4.74 eV, as in HSE06. That is also its band gap, to within 0.02 eV.", "The transition across r²SCAN's least direct gap, at a point near k = (0.03, 0, 0.42), is forbidden or nearly so: its Kane energy 2|p|²/m is under 0.01 eV. No transition at that point up to 3.0 eV higher has a mean Kane energy of 1 eV.", "Some polarisation reaches 1 per μm at 4.76 eV, and at 4.87 eV all of them do, a spread of 0.11 eV. By axis, it is first reached at 4.87 eV along a, 4.76 eV along b and 4.84 eV along c.", "Up to 12 eV, the mean ε₂, smoothed by 0.1 eV, has peaks of 0.46 at 5.1 eV, 0.22 at 5.8 eV, 2.4 at 7.0 eV and 7.6 at 8.0 eV.", "Spin–orbit coupling, which is left out, narrows the least direct gap by 0.16 eV, and may move the onsets by as much.", "In hindsight, the test on AgO probably shows no error of HSE06's.", "The remaining notes are on the crystal's structure and ground state.", "The crystal's relaxation began in space group P2_1/c with 22 atoms in the primitive cell, and ended within 0.03 Å of the higher symmetry of space group Pnnm.", "The crystal lies 28 meV per atom above another structure of this formula, one built by analogy with a form of CdAu₂F₈, in space group P4/mcc."]}, "run_times": {"this_property": ["HSE06 single point with band energies (22 atoms, 18 k-points, bands at 10 k-points): 29 s on 16 vCPUs (AMD EPYC).", "r²SCAN single point with independent-particle optics (22 atoms, 48 k-points, 24-point k-mesh for the optics, 186 bands, k·p interpolation between the k-points): 64 s on 4 vCPUs (AMD EPYC).", "r²SCAN single point with independent-particle optics (22 atoms, 48 k-points, 1 k-point for the optics, 47 empty bands): 28 s on 4 vCPUs (AMD EPYC).", "Together these used 14 vCPU-minutes."]}}